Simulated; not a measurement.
{"formula": "Au2O(SeO3)2", "space_group": "Pba2", "property": "piezoelectric response", "method": {"name": "r²SCAN+rVV10, from the Berry phases and stresses of strained cells, the Born charges and the vibrations at Γ, at 0 K, with the response to a field in r²SCAN", "program": "dft", "known_error": "In our tests of r²SCAN on three crystals like wurtzite, d₃₃ was 2 to 20% from the measured one, and a soft crystal's coefficients, or those whose electrons' and atoms' parts largely cancel, can be much further off."}, "notes": ["The coefficients are the independent ones of one domain, in Voigt's notation, with x along a and y in the plane of a and b. e is for a held strain, and d for a free crystal. Both change sign in the inverted crystal.", "The values leave out spin–orbit coupling.", "The remaining notes are on the crystal's structure and ground state.", "In our tests on compounds of Rh, Ir, Pd, Pt or Au with oxygen or a halogen, the gap in r²SCAN+rVV10 was typically 30 to 50% narrower than HSE06's, which may itself be too wide."], "structure": {"cell": {"a": 6.911, "b": 11.419, "c": 3.977}, "sites": [["Au", "4c", 0.1927, 0.0645, 0], ["Se", "4c", 0.1059, 0.3271, 0.2644], ["O", "2a", 0, 0, 0.6879], ["O", "4c", 0.0324, 0.2107, 0.0148], ["O", "4c", 0.1223, 0.6247, 0.3614], ["O", "4c", 0.1587, 0.4173, 0.9298]], "relaxed_in": "r²SCAN+rVV10", "starting_structure": "a calculated one from the Materials Project"}, "values": {"largest_longitudinal_e_C_per_m2": 0.45, "largest_longitudinal_d_pC_per_N": 11.3, "largest_shear_d_pC_per_N": 18.2, "size_of_hydrostatic_d_pC_per_N": 8.3, "largest_longitudinal_g_mV_m_per_N": 262, "largest_thickness_coupling_k2_percent": 9.8, "largest_shear_thickness_coupling_k2_percent": 4.6, "largest_clamped_film_e31f_C_per_m2": 0.29, "largest_harvesting_figure_GPa": 2.0, "e_C_per_m2": {"e15": -0.11, "e24": -0.13, "e31": -0.03, "e32": -0.03, "e33": -0.45}, "d_pC_per_N": {"d15": -18.0, "d24": -18.2, "d31": 0.4, "d32": 2.6, "d33": -11.2}, "elastic_constants_GPa": {"C11": 73.3, "C12": 47.2, "C13": 16.0, "C22": 133, "C23": 34.7, "C33": 48.0, "C44": 7.1, "C55": 6.1, "C66": 47.1}}, "ground_state": {"method": "r²SCAN+rVV10", "program": "dft", "energy_above_hull_meV_per_atom": 5, "magnetic_order": "none"}, "notes_on_the_results": {"notes": ["The longitudinal e is largest in size along c, at −0.45 C/m². Of that, −0.04 comes from the electrons with the atoms held, and −0.41 from the atoms' shifts.", "A plate's most nearly longitudinal thickness vibration has a coupling k² of up to 9.8%, with the plate's normal along c. Along it, the static permittivity with the cell held is 4.3, and the stiffness against stretching is 48 GPa. A shear thickness vibration's k² is up to 4.6%, with the normal along (x, y, z) = (0.00, 0.63, 0.77). Its motion is along (x, y, z) = (0.00, −0.50, 0.87), with an e of 0.24 C/m² in size and a stiffness at zero field of 20.4 GPa. The static permittivity along that normal is 6.4.", "In a film that its substrate holds in the plane, the transverse coefficient e₃₁,f, which is the charge on its faces for a stretch in the plane, is up to 0.29 C/m² in size, with the film's normal along c. With that normal, e₃₁,f is +0.29 C/m² for a stretch along (x, y, z) = (0.00, 1.00, 0.00), against +0.12 for one across that. Of the +0.29, +0.10 comes from the electrons with the atoms held, and +0.19 from the atoms' shifts, to which the vibration at 188 cm⁻¹ (56% O, 24% Se and 21% Au, by kinetic energy) gives +0.11. The harvesting figure e₃₁,f²/ε is up to 2.0 GPa, with the normal along c, where the film's relative permittivity is 4.8.", "In size, the largest longitudinal d is 11.3 pC/N, along (x, y, z) = (0.28, 0.00, 0.96). The largest voltage coefficient g of a plate with electrodes on its faces, which is d over the free crystal's permittivity, both along its normal, is 262 mV m/N, along c. The largest shear coefficient of any cut is 18.2 pC/N in size, with the field along b, and the shear in a plane that contains the field. The hydrostatic coefficient, which is the polarisation that an equal pressure on all sides gives, is 8.3 pC/N in size. For a field along the polar axis, in whichever sense gives the larger result, the least of the three principal strain coefficients is −2.6 pC/N."]}, "run_times": {"this_property": ["r²SCAN+rVV10 finite-difference Γ-point phonons with their ground state (22 atoms, 48 k-points): 4.8 min on 16 vCPUs (AMD EPYC).", "r²SCAN DFPT permittivity and Born charges with their ground state (22 atoms, 48 k-points, further k-points of its own for the field's response): 75 s on 16 vCPUs (AMD EPYC).", "r²SCAN+rVV10 single point with Berry-phase polarisation, 7 runs (22 atoms, 135 k-points): 83 s to 1.9 min each on 16 vCPUs (AMD EPYC), summing to 12 min.", "Together these used 4.7 vCPU-hours."]}}